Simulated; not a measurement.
{"formula": "NaBaIF2", "space_group": "P4mm", "property": "refractive index and optical absorption", "method": {"name": "r²SCAN+rVV10 by independent particles, moved to HSE06's gap, without excitons, local fields, phonons or spin–orbit coupling", "program": "dft", "known_error": "In our tests on 54 crystals with direct gaps over 1.2 eV, it missed the refractive index measured below the gap by 3% on average, while Abbe numbers were about a quarter too high, and absorption near the edge was often only half the measured."}, "notes": ["If p, d or f levels of I form a band edge, spin–orbit coupling mixes them, which can shrink the spread between polarisations.", "The onsets rest on HSE06's gap, which is too narrow in such halides, and leave out excitons, which lower a real edge and so take back part of that error. In our tests on five, that gap lay from 1.5 eV under the measured edge of absorption to 0.3 above it.", "The remaining notes are on the crystal's structure and ground state.", "The gap of a halide in r²SCAN+rVV10 is typically 25 to 35% too narrow, by our tests.", "With spin–orbit coupling a gap in r²SCAN+rVV10 is usually too narrow, so it needn't be nearer the real one than the gap without."], "caution": "Some of these results are doubtful; see the notes after them.", "structure": {"cell": {"a": 4.415, "c": 6.934}, "sites": [["Na", "1a", 0, 0, 0], ["Ba", "1b", 0.5, 0.5, 0.2897], ["I", "1a", 0, 0, 0.5547], ["F", "2c", 0.5, 0, 0.1023]], "relaxed_in": "r²SCAN+rVV10", "starting_structure": "a calculated one from the Alexandria database"}, "values": {"refractive_index_at_long_wavelengths": 1.65, "electronic_permittivity": 2.73, "refractive_index_at_589_nm": 1.68, "refractive_index_at_589_nm_by_polarisation": {"across c": 1.69, "along c": 1.65}, "birefringence_at_long_wavelengths": 0.032, "birefringence_at_589_nm": 0.037, "abbe_number": 35, "onset_of_direct_absorption_at_1_per_μm_eV": 5.56, "onset_above_band_gap_eV": 0.03, "onset_of_direct_absorption_at_10_per_μm_eV": 6.29, "direct_absorption_at_589_nm_per_μm": 0, "efficiency_of_an_ideal_solar_cell_0.5_μm_thick_by_direct_absorption_percent": 0.0}, "ground_state": {"method": "r²SCAN+rVV10", "program": "dft", "energy_above_hull_meV_per_atom": 69, "magnetic_order": "none"}, "notes_on_the_results": {"notes": ["Every transition is moved up by 0.62 eV, which makes the least direct gap 5.53 eV, as in HSE06. That is also its band gap.", "The transition across r²SCAN+rVV10's least direct gap, at Γ, is allowed: its Kane energy 2|p|²/m is 4.02 eV, as a mean over polarisations (6.0 across c and 0.00 along c). That is summed over the 2 transitions within about 0.03 eV of the lowest.", "Some polarisation reaches 1 per μm at 5.55 eV, and at 6.29 eV all of them do, a spread of 0.75 eV. By axis, it is first reached at 5.55 eV across c and 6.29 eV along c.", "Up to 13 eV, the mean ε₂, smoothed by 0.1 eV, has peaks of 2.1 at 6.5 eV, 4.0 at 7.1 eV, 4.9 at 8.1 eV and 3.2 at 9.8 eV.", "Spin–orbit coupling, which is left out, narrows the least direct gap by 0.35 eV, and may move the onsets by as much."]}, "run_times": {"this_property": ["HSE06 single point with band energies (5 atoms, 75 k-points, bands at 3 k-points): 9 s on 16 vCPUs (Intel Xeon).", "r²SCAN+rVV10 single point with independent-particle optics (5 atoms, 128 k-points, 55 bands, k·p interpolation between the k-points): 41 s on 4 vCPUs (Intel Xeon).", "r²SCAN+rVV10 single point with independent-particle optics (5 atoms, 128 k-points, 1 k-point for the optics, 20 empty bands): 24 s on 4 vCPUs (Intel Xeon).", "Together these used 6.7 vCPU-minutes."]}}